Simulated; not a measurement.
{"formula": "ScMn10Si2", "space_group": "Cmcm", "property": "Bader charges", "method": {"name": "r²SCAN, with Bader's analysis of the density", "program": "our DFT code", "known_error": "In our tests on over 100 crystals, our DFT code's and VASP's mean charges of an element differed by 0.01 e in the median, and by about 0.3 e at most, in perchlorates, where our DFT code's match a calculation with all the electrons."}, "notes": ["Sites are numbered by element in the order of the structure's list, and are given only where an element's atoms differ by 0.05 e or more.", "A range is over the atoms of one site, which the magnetic order or its distortion makes unlike.", "A Bader charge is not an oxidation state: in a salt it's usually smaller, and in an alloy it also counts how the atoms share the space.", "Our own script averages the atoms' charges, and gives any maximum of the density on a bond between two like atoms of a non-metal or metalloid to those atoms.", "Electrons between the atoms, as in an electride, count as an atom's unless the density has a maximum there.", "The remaining notes are on the crystal's structure and ground state.", "r²SCAN can give a metal moments that are too large, or that the real one lacks, and can choose the wrong order.", "r²SCAN's large moments on Mn made several metals' volumes over 5% too large in our tests."], "caution": "The crystal's structure or ground state is in some doubt; see the notes after the results.", "structure": {"cell": {"a": 8.731, "b": 9.869, "c": 8.48}, "sites": [["Sc", "4c", 0, 0.1157, 0.25], ["Mn", "8e", 0.2254, 0, 0], ["Mn", "8f", 0, 0.1516, 0.5946], ["Mn", "8f", 0, 0.385, 0.0747], ["Mn", "8g", 0.14, 0.6243, 0.25], ["Mn", "8g", 0.2603, 0.871, 0.25], ["Si", "8d", 0.25, 0.25, 0]], "relaxed_in": "r²SCAN", "starting_structure": "a calculated one from the Alexandria database"}, "values": {"mean_charges_e": {"Sc": 1.56, "Mn": 0.03, "Si": -0.94}, "charges_of_unlike_sites_e": {"Mn1": -0.08, "Mn2": -0.02, "Mn3": 0.18, "Mn4": {"from": 0.18, "to": 0.29}, "Mn5": {"from": -0.18, "to": -0.13}}, "mean_basin_volumes_Å3": {"Sc": 11.6, "Mn": 13.8, "Si": 16.7}}, "ground_state": {"method": "r²SCAN", "program": "our DFT code", "energy_above_hull_meV_per_atom": 49, "magnetic_order": "ferrimagnetic", "kind_of_order_is_decided_in_this_method": false}, "notes_on_the_results": {"notes": ["The remaining notes are on the crystal's structure and ground state.", "The magnetic order is undecided, since the runs disagree on how the lowest states rank.", "In its magnetic order, a distortion shifts atoms by up to 0.06 Å, which is averaged out in the structure that is given."]}, "run_times": {"this_property": ["Our DFT code, r²SCAN single point with Bader charges (26 atoms, 256 k-points, spin-polarised): 3.7 min on 16 vCPUs (Intel Xeon)."]}}